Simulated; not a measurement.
{"formula": "K2SbClF6", "space_group": "P1", "property": "spin–orbit splittings at the band edges", "method": {"name": "r²SCAN with spin–orbit coupling", "program": "dft", "known_error": "In our tests on 11 semiconductors with no atom heavier than tellurium, r²SCAN's split-off energies were typically 5% under the measured ones (in Carrier and Wei, arXiv:cond-mat/0403409), while its gaps are usually too narrow, and its spin splittings have had only one test against measurement (Sakano et al., arXiv:1205.3005)."}, "notes": ["The bands, and so the gap, were made self-consistent with spin–orbit coupling, with no atom moved.", "Coordinates of k are in the reciprocal axes of the conventional cell.", "The remaining notes are on the crystal's structure and ground state.", "The gap of a halide in r²SCAN is typically 25 to 35% too narrow, by our tests."], "caution": "The crystal's structure or ground state is in some doubt; see the notes after the results.", "values": {"r²SCAN_gap_without_the_coupling_eV": 2.9, "r²SCAN_gap_with_the_coupling_eV": 2.9, "valence_top_at": "zone-boundary point k = (0.5, 0.5, 0.5)", "conduction_bottom_at": "Γ", "valence_spin_splitting_meV": 0, "valence_spin_splitting_coefficient_α_eV_Å": "under 0.05", "conduction_spin_splitting_meV": 0, "conduction_spin_splitting_coefficient_α_eV_Å": "under 0.05"}, "structure": {"cell": {"a": 5.461, "b": 5.567, "c": 7.796, "alpha": 69.97, "beta": 65.95, "gamma": 84.18}, "sites": [["K", "1a", 0, 0, 0], ["K", "1a", 0.2464, 0.379, 0.3943], ["Sb", "1a", 0.6589, 0.7325, 0.6898], ["Cl", "1a", 0.8566, 0.4157, 0.1886], ["F", "1a", 0.4588, 0.0259, 0.632], ["F", "1a", 0.4088, 0.5402, 0.673], ["F", "1a", 0.4508, 0.6879, 0.9625], ["F", "1a", 0.8884, 0.7933, 0.4179], ["F", "1a", 0.9128, 0.9336, 0.698], ["F", "1a", 0.8437, 0.4293, 0.7528]], "relaxed_in": "r²SCAN", "starting_structure": "a calculated one from the Alexandria database"}, "ground_state": {"method": "r²SCAN", "program": "dft", "energy_above_hull_meV_per_atom": 49, "magnetic_order": "none"}, "notes_on_the_results": {"notes": ["Without the coupling, neither edge is a threefold level that lies clear of the other bands, so no split-off energy is given.", "Spins at the valence edge: the band's two branches lie within 1 meV of each other. Near the zone-boundary point k = (0.5, 0.5, 0.5) they have no splitting that is linear in k, or one with a coefficient under 0.05 eV Å. The fit gives about 0.030, which is too small to be resolved here.", "Spins at the conduction edge: the band's two branches lie within 1 meV of each other. Near Γ they have no splitting that is linear in k, or one with a coefficient under 0.05 eV Å.", "The remaining notes are on the crystal's structure and ground state.", "The crystal's relaxation moved far from the starting structure."]}, "run_times": {"this_property": ["r²SCAN+SOC single point with band energies (10 atoms, 48 k-points, with a search for the band edges over many further k-points): 17 s on 16 vCPUs (AMD EPYC)."]}}